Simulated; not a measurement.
{"formula": "MgPdPt2O6", "space_group": "Cmmm", "property": "point defect", "of": {"defect": "Mg vacancy"}, "method": {"name": "HSE06 supercell at one k-point, with the atoms held where r²SCAN left them after a search in PBEsol, and corrected for its size", "program": "VASP 6.6.1, with our DFT code for the band gap and the permittivities, and pydefect 0.10.1 for the correction"}, "notes": ["Charges from +2 to −2 were calculated, in a supercell of 80 atoms whose images lie 9.5 Å apart. There, at one mean-value k-point, away from Γ, VASP relaxed 35 defect structures with PBEsol, and then, with r²SCAN, the best at each charge that the defect held. A relaxation stops, often at its first step in the second functional, once it is predicted to gain under 4 meV more in the first or 8 meV in the second, and that gain is counted. One that runs out of steps may have up to 50 meV left. The size correction (after Kumagai and Oba) uses a static permittivity of 11.5 to 13.6 by axis.", "Each charge's spin was chosen at a k-point that splits degenerate levels, and in PBEsol unless another came close there, so a higher one may be the true one."], "caution": "The crystal's structure or ground state is in some doubt; see the notes after the results.", "values": {"host_band_gap_eV": 2.17, "stable_charges": [0, -1, -2], "transition_levels": [{"charges": "0/-1", "above_valence_band_eV": 0.04, "below_conduction_band_eV": 2.12}, {"charges": "-1/-2", "above_valence_band_eV": 0.41, "below_conduction_band_eV": 1.76}]}, "structure": {"cell": {"a": 7.079, "b": 9.92, "c": 3.17}, "sites": [["Mg", "2a", 0, 0, 0], ["Pd", "2b", 0.5, 0, 0], ["Pt", "4f", 0.25, 0.25, 0.5], ["O", "4j", 0, 0.1482, 0.5], ["O", "8p", 0.2125, 0.3723, 0]], "relaxed_in": "r²SCAN", "starting_structure": "a calculated one from the Open Quantum Materials Database"}, "ground_state": {"method": "r²SCAN", "program": "our DFT code", "energy_above_hull_meV_per_atom": 0, "magnetic_order": "none"}, "notes_on_the_results": {"notes": ["VASP then ran HSE06 on five of the defect's structures and on the perfect cell, with the atoms held. Those are the states that were stable in r²SCAN or might become so, and the hybrid hasn't tested any other charge. The valence-band top is the perfect cell's highest level, moved by r²SCAN's step from its k-point to the true top, and the gap of 2.2 eV is HSE06's by our DFT code. These values leave out spin–orbit coupling, which hardly changes the ground state's gap.", "As the Fermi level rises through the gap, the defect's charge goes from 0 to −1, then −2. (0/−1) lies 0.04 eV above the valence-band top and 2.12 eV below the conduction-band bottom. (−1/−2) lies 0.41 eV above the valence-band top and 1.76 eV below the conduction-band bottom. No positive state was found to be stable in the gap (though the crossing (+1/0) lies only 0.11 eV inside the valence band).", "Counting from the valence-band top, the study from r²SCAN's energies, in the same gap, has (0/−1) at 0.61 eV; (−1/−2) at 0.85 eV. Not all of that study's levels are settled.", "At a charge of −2, its 8 nearest O (at first 2.16 to 2.40 Å away) move about 0.1 Å outwards. At a charge of −1, with one unpaired electron and 51% of the atoms' spin on one O, its 8 nearest O (at first 2.16 to 2.40 Å away) move by up to 0.2 Å outwards. At a charge of 0, with two unpaired electrons and 41% of the atoms' spin on two O, its 8 nearest O (at first 2.16 to 2.40 Å away) move about 0.15 Å outwards.", "At a charge of 0 or above, the vacancy's holes can bond the anions around it in many ways. So further starting structures brought those anions together, or moved one towards the empty site. The most promising new structures, if any, were also relaxed in r²SCAN, and count where it finds them clearly lower. A still lower one isn't ruled out. This method has missed carriers that trap themselves on low-spin Co in its oxides, so it may miss one on Pd and Pt here, and a level near a band edge may in truth be deeper.", "The remaining notes are on the crystal's structure and ground state.", "In our tests on compounds of Rh, Ir, Pd, Pt or Au with oxygen or a halogen, so narrow a gap in r²SCAN was typically 45 to 65% narrower than HSE06's, which may itself be too wide."], "on_the_method": {"known_error": "This sort of defect wasn't checked systematically, but donors' levels deeper than 0.1 eV were 0.3 eV from measured ones on average, and anion vacancies' 0.5 eV."}}, "run_times": {"this_property": ["Our DFT code, r²SCAN single point (10 atoms, 105 k-points): 7 s on 4 vCPUs (AMD EPYC).", "Our DFT code, HSE06 single point with band energies (10 atoms, 150 k-points, bands at 5 k-points): 94 s on 16 vCPUs (AMD EPYC).", "Our DFT code, r²SCAN single point with band energies (10 atoms, 150 k-points, bands at 4 k-points): 8 s on 4 vCPUs (AMD EPYC).", "Our DFT code, r²SCAN DFPT Γ-point phonons, permittivity and Born charges with their ground state (10 atoms, 240 k-points, further k-points of its own for the field's response): 43 s on 16 vCPUs (AMD EPYC).", "pydefect, finite-size charge corrections, 38 runs: 2 to 5 s each on 4 vCPUs, summing to 94 s.", "Its runs, timed or not, include those on the perfect crystal, and the semilocal search for the defect's structures."]}}